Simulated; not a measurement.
{"formula": "Ca3TeS2", "space_group": "P-3m1", "property": "Seebeck coefficient against doping and temperature", "of": {"carriers": "holes"}, "method": {"name": "Boltzmann equation at a constant relaxation time, on HSE06's bands with spin–orbit coupling, as our own script fitted them to its levels and r²SCAN's", "program": "The DFT code and BoltzTraP2 26.3.1", "known_error": "In our only tests with gaps over 1 eV in r²SCAN, on three oxides and TiCoSb, whose gaps reach 2.2 eV, it fell short of all 14 measured coefficients, typically by a third. Our checks add no k-points between the lines that a note describes, so a value can occasionally be off by several times what they show, above all where many bands cross near an edge, as in a supercell."}, "notes": ["Each mass is that of one parabolic band with as many holes and the same conductivity or Seebeck coefficient.", "While one sign of carrier conducts, the coefficient depends on how the relaxation time changes with energy, and not on its length. The second set of values has scattering in proportion to the density of states, which in doped crystals missed measurements by more, nearly always falling short, and sometimes had the wrong sign.", "The highest power factor is sought among the dopings of 10¹⁷ to 10²¹ per cm³ that give the coefficient the carriers' own sign, and leave the Fermi level within 0.5 eV of the gap.", "Doping only moves the Fermi level in the static crystal's bands, which is crude at 10²¹ per cm³. Phonon drag and polarons are left out, and whether the crystal can be so doped or so heated isn't calculated.", "The remaining notes are on the crystal's structure and ground state.", "The gap in r²SCAN+rVV10 is typically 20 to 30% too narrow, by our tests.", "With spin–orbit coupling a gap in r²SCAN+rVV10 is usually too narrow, so it needn't be nearer the real one than the gap without."], "caution": "Some of these results are doubtful; see the notes after them.", "values": {"net_doping_per_cm3": [1e+18, 1e+19, 1e+20, 1e+21], "seebeck_coefficient_microvolt_per_K": {"300 K": [444, 251, 87, 18], "600 K": [527, 330, 143, 41], "900 K": [573, 376, 184, 65]}, "seebeck_coefficient_with_scattering_by_density_of_states_microvolt_per_K": {"300 K": [384, 196, 64, -1], "600 K": [481, 286, 110, 3], "900 K": [530, 333, 145, 13]}, "seebeck_coefficient_by_axis_microvolt_per_K": {"a": {"300 K": [446, 254, 88, 18], "600 K": [529, 332, 144, 41], "900 K": [574, 377, 185, 65]}, "c": {"300 K": [387, 190, 12, null], "600 K": [450, 252, 58, null], "900 K": [491, 293, 98, null]}}, "conductivity_over_relaxation_time_1e18_per_ohm_m_s": {"300 K": [0.055, 0.54, 4.6, 21], "600 K": [0.046, 0.46, 4.1, 22], "900 K": [0.04, 0.39, 3.6, 22]}, "conductivity_over_relaxation_time_by_axis_1e18_per_ohm_m_s": {"a": {"300 K": [0.079, 0.78, 6.8, 32], "600 K": [0.068, 0.67, 6.1, 32], "900 K": [0.059, 0.58, 5.4, 33]}, "c": {"300 K": [0.0064, 0.058, 0.22, null], "600 K": [0.0031, 0.029, 0.16, null], "900 K": [0.0019, 0.018, 0.12, null]}}, "undoped_seebeck_coefficient_microvolt_per_K": {"900 K": -328}, "undoped_seebeck_coefficient_with_scattering_by_density_of_states_microvolt_per_K": {"900 K": -50}, "undoped_seebeck_coefficient_by_axis_microvolt_per_K": {"a": {"900 K": -119}, "c": {"900 K": -1130}}, "undoped_conductivity_over_relaxation_time_1e18_per_ohm_m_s": {"900 K": 0.00016}, "undoped_conductivity_over_relaxation_time_by_axis_1e18_per_ohm_m_s": {"a": {"900 K": 0.00019}, "c": {"900 K": 0.0001}}, "undoped_carriers_of_each_sign_per_cm3": {"900 K": 1500000000000000.0}, "fermi_level_below_the_valence_band_top_eV": {"300 K": [-0.07, 0.0, 0.1, 0.45], "600 K": [-0.2, -0.07, 0.08, 0.44], "900 K": [-0.34, -0.16, 0.04, 0.43]}, "conductivity_mass_in_electron_masses": {"300 K": [0.51, 0.53, 0.61, 1.3], "600 K": [0.61, 0.62, 0.69, 1.3], "900 K": [0.71, 0.71, 0.78, 1.3]}, "seebeck_mass_in_electron_masses": {"300 K": [0.68, 0.69, 0.66, 0.6], "600 K": [0.65, 0.65, 0.61, 0.69], "900 K": [0.62, 0.62, 0.6, 0.74]}, "highest_power_factor_over_relaxation_time_1e10_W_per_m_K2_s": {"300 K": 4.4, "600 K": 8.6, "900 K": 12}, "doping_at_that_power_factor_per_cm3": {"300 K": 4e+19, "600 K": 7e+19, "900 K": 1e+20}, "seebeck_coefficient_at_that_power_factor_microvolt_per_K": {"300 K": 150, "600 K": 170, "900 K": 172}, "gap_of_these_bands_eV": 1.73}, "structure": {"cell": {"a": 4.16, "c": 10.266}, "sites": [["Ca", "1a", 0, 0, 0], ["Ca", "2d", "1/3", "2/3", 0.3102], ["Te", "1b", 0, 0, 0.5], ["S", "2d", "1/3", "2/3", 0.8445]], "relaxed_in": "r²SCAN+rVV10", "starting_structure": "a calculated one from the Open Quantum Materials Database"}, "ground_state": {"method": "r²SCAN+rVV10", "program": "dft", "energy_above_hull_meV_per_atom": 46, "magnetic_order": "none"}, "notes_on_the_results": {"notes": ["The bands are r²SCAN's, corrected by a fit to HSE06's own levels at 51 k-points. Near the edges the fit misses a point that is left out of it by about 1 meV, on average.", "The bands have a gap of 1.73 eV, against a gap of 1.33 eV in r²SCAN with spin–orbit coupling.", "Within 0.3 eV of their top, the valence bands have maxima at Γ (one valley).", "The sums count the calculated bands' states within 1.2 eV of the band edges, with BoltzTraP2's limit on the Fermi function's argument (fd._FD_XMAX) set to 60. For the second set, our script finds the mean squared velocity at each energy in bins of 0.005 meV, on up to eight randomly shifted k-meshes.", "BoltzTraP2 interpolated the bands from 481 k-points that symmetry leaves distinct, and misses further points near the edges by about 1 meV. The crystal's lattice planes lie up to 10.3 Å apart, so each k-point near a band edge was put on a line of 12 across the zone, at right angles to those planes. As a check, the sums were repeated with lines of half as many, and with a Fourier series that is smoother from one line to the next, each time with other random shifts. That changes the given tables of Seebeck coefficients and conductivities by 1% or less, with a coefficient's size taken as at least 86 μV/K and at most 500. The values along an axis are null wherever it conducts under 2% as well as the best, since the fit's errors of a few meV can exceed the bands' own dispersion along it.", "The undoped values hang on the gap, and the coefficient above all on the assumption that electrons and holes have the same relaxation time. At 900 K they hold only for a perfect crystal, since a real one's defects can outnumber so few carriers. At 300 and 600 K so few carriers cross the gap that they aren't given.", "The values without an axis are for grains of all orientations side by side. It can conduct under 5% as well along c as it does at best, so the coefficient there is of little use."]}, "run_times": {"this_property": ["r²SCAN single point, 2 runs (6 atoms): 6 s (72 k-points) and 11 s (243 k-points) on 4 vCPUs (AMD EPYC).", "r²SCAN single point with band energies, 2 runs (6 atoms, 72 k-points): 7 s (bands at 11 k-points) and 11 s (bands at 58 k-points) on 4 vCPUs (AMD EPYC).", "r²SCAN+SOC single point with band energies, 3 runs (6 atoms, 72 k-points): from 7 s (bands at 110 k-points) to 17 s (bands at 103 k-points) on 16 vCPUs, summing to 36 s.", "r²SCAN+SOC single point with band energies (6 atoms, 72 k-points, bands at 10 k-points): 22 s on 4 vCPUs (Intel Xeon).", "Gaussian-process model of a hybrid's correction to the bands, 3 runs: 1 s each on 4 vCPUs (AMD EPYC), summing to 3 s.", "HSE06+SOC single point with band energies, 2 runs (6 atoms, 50 k-points, light settings): 78 s (bands at 18 k-points) and 1.8 min (bands at 23 k-points) on 16 vCPUs (Intel Xeon).", "r²SCAN+SOC single point with band energies, 2 runs (6 atoms, 72 k-points): 15 s (bands at 142 k-points) and 19 s (bands at 141 k-points) on 16 vCPUs (Intel Xeon).", "BoltzTraP2, band interpolation and Boltzmann transport, 3 runs (6 atoms, 4 bands): from 11 s to 11 s (both of those: 481 irreducible k-points) on 4 vCPUs (Intel Xeon), summing to 33 s.", "BoltzTraP2, band interpolation and search for valleys (6 atoms, 4 bands, 204 irreducible k-points): 3 s on 4 vCPUs (Intel Xeon).", "Together these used 74 vCPU-minutes."]}}